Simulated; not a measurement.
{"material": "A free film of non-polar orthorhombic (Pbcn) Hf0.5Zr0.5O2 with (111) faces, 5 layers of cations thick, at its crystal's own lattice, with 4 × (H2O taken up) on each face of the cell", "series": ["A free film of Hf0.5Zr0.5O2 with faces that come from the fluorite cube's {111}, 5 layers of cations thick, at its crystal's own lattice, with 4 × (H2O taken up) on each face of the cell. What changes is the phase and its face.", "A free film of non-polar orthorhombic (Pbcn) Hf0.5Zr0.5O2 with (111) faces, 5 layers of cations thick, at its crystal's own lattice, with both faces ended alike. What changes is the ending.", "A free film of a compound in the phase non-polar orthorhombic (Pbcn) with (111) faces, 5 layers of cations thick, at its crystal's own lattice, with 4 × (H2O taken up) on each face of the cell. What changes is the compound.", "A free film of non-polar orthorhombic (Pbcn) Hf0.5Zr0.5O2 with (111) faces, 5 layers of cations thick, at its crystal's own lattice, with n × (H2O taken up) on each face of the cell. What changes is the number n."], "method": "Plane-wave PAW DFT in VASP 6.6.1, with static nuclei and a 600 eV cutoff, on a neutral periodic film of Hf10Zr10O48H16 with 14 Å of vacuum and a dipole correction. It was cut from the crystal's r²SCAN+rVV10 structure (indexed on a cell of 4.949, 5.694 and 5.209 Å at 90.0°, 90.0° and 90.0°), with a face of 7.185 × 7.545 Å at 116.9°. Hf and Zr fill alternate planes, which cross the film. Energies are on a 1×2 k-mesh that is shifted off Γ. Levels are on a 2×2 one with Γ, which can miss a band's edge, and so are HSE06's energies, as differences from r²SCAN+rVV10's. One-shot HSE06 is HSE06's energy and levels on r²SCAN+rVV10's orbitals, without self-consistency. There is no vibrational energy, substrate or electrode. The learned potential PET-MAD, with an electrostatic term of ours, relaxed 1587 arrangements of a face on 1 cut of the crystal, with the inside held, and then 48 whole films. It also relaxed 7 starts made from the forms that like films take at another thickness or strain, in a smaller cell or in a like compound, or from its own with Hf and Zr exchanged. With steps from PET-MAD, r²SCAN+rVV10 relaxed 4 structures, and this is the lowest that keeps the phase. The others ended +0.09, +0.11 and -0.84 eV from it. No larger cell was searched, and no other phase unless this film or a like one fell into it. Every atom was free, with no symmetry. The other functionals' values are single points on that structure and on its crystal's. By our own marks, a film keeps its phase if at most a twentieth of its middle layers' bonds break, as few are new, and as vectors they lie within 0.35 Å of the crystal's on average. A bond that moves by over 1.2 Å counts as broken.", "known_errors": ["r²SCAN+rVV10's adsorption energies of water, with no vibrations, against 10 heats measured on oxides' powders: 39% off on average (our mark is 25%), and 10 are too large in size; the changes between them are 59% off (mark 50%), and 26 of 33 go the right way. This missed our marks.", "r²SCAN+rVV10's adsorption energies of water and ammonia, with no vibrations, against 6 from thermal desorption off single faces of TiO2 and MgO: 24% off on average (our mark is 25%), and 5 are too large in size; the changes between them are 40% off (mark 50%), and 6 of 6 go the right way. This met our marks.", "r²SCAN+rVV10's surface energies with water, against 7 measured on powders: 62% off on average (our mark is 25%), and 0 are too large in size; the changes between them are 92% off (mark 50%), and 13 of 17 go the right way. This missed our marks.", "The crystals' ionisation energies in HSE06, one-shot or self-consistent, against 9 from photoemission on oxides and GaN: 7% off on average (our mark is 10%), and 3 are too large in size; the changes between them are 71% off (mark 50%), and 24 of 27 go the right way. This missed our marks.", "A search with twice the effort, from another seed, found a lower form, by over 0.02 J/m², in 3 of 34 films with an ending or moved ions that keep their phase. The largest gain was 0.09 J/m², or 8% of their mean surface energy.", "The records give the forms so found, but a film with no such start may have missed as much.", "With hydrogen on the faces, the levels depend on which of several nearly tied arrangements is lowest. In 33 of our first 94 watered films with several forms, those within 0.1 eV of each other differed by over 0.5 eV in the vacuum's step, and by up to 1.9 eV, or 30% of an ionisation energy.", "In PBEsol, Quantum ESPRESSO's energies for each area differ from VASP's by 1.1% on average, in 82 of our bare films.", "On average over the 306 of our bare Hf0.5Zr0.5O2 films that had both, one-shot HSE06 differs from self-consistent HSE06 by 0.2% in the energy for each area, +0.05 eV (+0.6%) in the ionisation energy and +0.13 eV (+2.4%) in the gap."], "doubts": ["Some of these results are doubtful; see the notes after them."], "thickness_at_the_crystal's_density_nm": 1.52, "r²SCAN+rVV10_phase": "Of the 42 bonds that its middle has as cut, it has broken 0, and it has made 0 new. As vectors they lie 0.02 Å from the crystal's. The coordination there is 5.8. So it keeps its phase. It is only metastable, as another film that was found lies 0.84 eV a cell (42 meV per cation) lower in r²SCAN+rVV10, at the same lattice. Of the 42 bonds that that one's middle has as cut, it has broken 0, and it has made 6 new. As vectors they lie 0.54 Å from the crystal's. The coordination there is 6.6. So it has left its phase, as it was cut. Of the compound's crystals that we calculated, each turned and strained to fit, the nearest to its middle is monoclinic (P2₁/c), with the atoms a root-mean-square 0.04 Å off, and the next is polar orthorhombic (Pca2₁), at 0.42 Å.", "energies": {"about": "The film's energy over that of its crystal and the gases, for the area of its two faces, so it's their mean. The cell takes up 8 H2O, as free molecules at 0 K.", "surface_energy_J_per_m2": {"r²SCAN+rVV10": -0.3, "r²SCAN": -0.33, "PBEsol": -0.404, "LDA": -0.691, "one-shot HSE06": -0.233}, "the_compound's_usual_phase": "monoclinic (P2₁/c)", "the_film's_energy_over_that_phase's_crystal_and_the_gases_meV_per_cation": {"r²SCAN+rVV10": 41.4, "r²SCAN": 7.7, "PBEsol": 24.4, "LDA": -14.2, "one-shot HSE06": 11.8}, "its_own_crystal's_part_of_that_meV_per_cation": {"r²SCAN+rVV10": 131.9, "r²SCAN": 107.4, "PBEsol": 146.2, "LDA": 194.4, "one-shot HSE06": 82.2}, "coverage": "8.27 × (H2O taken up) per nm²", "energy_of_the_change_from_the_bare_film_eV": {"for": "each (H2O taken up)", "r²SCAN+rVV10": -1.444, "r²SCAN": -1.307, "PBEsol": -1.286, "LDA": -1.656, "one-shot HSE06": -1.148, "methods_agree_on_the_sign": "yes"}}, "r²SCAN+rVV10_stress": {"about": "The film's stress beyond its crystal's, as the mean of its two faces. It's positive where a face would shrink, and x is along the cell's first axis.", "surface_stress_N_per_m": {"xx": 0.28, "yy": 0.22, "xy": -0.02}}, "levels_eV": {"the_top's_vacuum_over_the_bottom's": {"r²SCAN+rVV10": 0.75, "r²SCAN": 0.75, "PBEsol": 0.74, "LDA": 0.74}, "about_the_edges": "Against the vacuum beside each face. The film's own edges are its last filled and first empty levels, wherever in the film they lie. The crystal's edges are those of the bulk, placed by the mean potential at the middle layers' cations, so they leave out surface states and confinement.", "the_film's_own_edges": {"r²SCAN+rVV10": {"top": {"ionisation_energy": 7.32, "electron_affinity": 2.22}, "bottom": {"ionisation_energy": 6.57, "electron_affinity": 1.47}, "gap": 5.1}, "one-shot HSE06": {"top": {"ionisation_energy": 8.07, "electron_affinity": 1.75}, "bottom": {"ionisation_energy": 7.32, "electron_affinity": 1.0}, "gap": 6.32}}, "the_crystal's_edges": {"r²SCAN+rVV10": {"top": {"ionisation_energy": 7.39, "electron_affinity": 2.21}, "bottom": {"ionisation_energy": 6.64, "electron_affinity": 1.46}, "gap": 5.18}, "one-shot HSE06": {"top": {"ionisation_energy": 8.14, "electron_affinity": 1.75}, "bottom": {"ionisation_energy": 7.39, "electron_affinity": 1.0}, "gap": 6.39}}, "change_in_the_crystal's_ionisation_energy_from_the_bare_film_as_the_faces'_mean": {"r²SCAN+rVV10": -0.72, "one-shot HSE06": -0.72, "methods_agree_on_the_sign": "yes"}}, "r²SCAN+rVV10_structure": {"about": "Coordinations are Hoppe's effective ones, with their weighted bond lengths. An anion's charge is Bader's, with its hydrogens'. A face's anions are those down to 1.2 Å under its outer layer of cations.", "space_group_within_0.05_A": "P1", "its_cut_leaves_two_like_faces": true, "the_crystal": {"coordination": 5.8, "bond_A": 2.089, "bader_charge_e": 2.68, "anions": ["8 O on 3 cations at 2.10 Å, -1.34 e"]}, "layers_of_cations_from_the_top": {"coordination": [5.7, 5.8, 5.8, 5.8, 5.7], "bond_A": [2.086, 2.088, 2.089, 2.088, 2.087], "bader_charge_e": [2.68, 2.68, 2.68, 2.68, 2.68]}, "spacings_between_them_A": [3.039, 3.039, 3.035, 3.037], "their_changes_from_the_crystal's_percent": [0.1, 0.1, 0.0, 0.0], "each_face's_anions_and_any_foreign_ones_inside": {"top": ["1 O on 2 cations at 1.98 Å, -1.26 e", "5 O on 3 cations at 2.11 Å, -1.34 e", "2 OH on 1 cation at 2.07 Å, -0.68 e", "2 OH on 2 cations at 2.16 Å, -0.70 e", "1 OH2 on 0 cations, -0.01 e", "1 OH2 on 1 cation at 2.31 Å, +0.01 e"], "bottom": ["1 O on 2 cations at 1.99 Å, -1.28 e", "5 O on 3 cations at 2.10 Å, -1.34 e", "2 OH on 1 cation at 2.07 Å, -0.69 e", "2 OH on 2 cations at 2.14 Å, -0.69 e", "1 OH2 on 0 cations, +0.00 e", "1 OH2 on 1 cation at 2.29 Å, +0.00 e"]}, "cell_A": [[7.185, 0.0, 0.0], [-3.409, 6.73, 0.0], [0.0, 0.0, 33.4]], "fractional_positions": {"O": "0.6692 0.5537 0.7905; 0.2211 0.5027 0.7689; 0.0825 0.7769 0.7648; 0.6784 0.8768 0.7469; 0.4563 0.0926 0.7358; 0.0687 0.1125 0.7267; 0.8919 0.4214 0.7166; 0.4764 0.4752 0.7026; 0.2951 0.7102 0.6926; 0.8782 0.7627 0.6752; 0.7045 0.0690 0.6695; 0.3186 0.0960 0.6620; 0.1097 0.3620 0.6431; 0.7188 0.3867 0.6329; 0.5564 0.7003 0.6272; 0.1418 0.7546 0.6101; 0.9600 0.9887 0.6020; 0.5368 0.0433 0.5839; 0.3683 0.3511 0.5791; 0.9843 0.3828 0.5693; 0.7705 0.6430 0.5516; 0.3836 0.6687 0.5428; 0.2154 0.9836 0.5379; 0.7993 0.0367 0.5199; 0.6187 0.2703 0.5106; 0.1967 0.3247 0.4928; 0.0310 0.6360 0.4885; 0.6453 0.6657 0.4785; 0.4299 0.9259 0.4608; 0.0447 0.9525 0.4522; 0.8767 0.2669 0.4465; 0.4599 0.3198 0.4287; 0.2782 0.5528 0.4201; 0.8559 0.6096 0.4022; 0.6913 0.9186 0.3980; 0.3053 0.9486 0.3875; 0.0948 0.2087 0.3693; 0.7082 0.2386 0.3617; 0.5350 0.5492 0.3550; 0.1200 0.5999 0.3395; 0.9389 0.8340 0.3282; 0.5218 0.8969 0.3120; 0.3428 0.1945 0.3060; 0.9681 0.2276 0.2961; 0.7929 0.4737 0.2788; 0.3542 0.5484 0.2703; 0.1663 0.7924 0.2641; 0.4451 0.3090 0.2296", "H": "0.1374 0.8811 0.7845; 0.8155 0.6116 0.7817; 0.6077 0.4208 0.7797; 0.3624 0.5499 0.7786; 0.1775 0.6101 0.7723; 0.6712 0.7775 0.7663; 0.5300 0.0256 0.7485; 0.9313 0.0442 0.7405; 0.9015 0.2980 0.2820; 0.3763 0.2107 0.2771; 0.4731 0.6769 0.2753; 0.0169 0.6954 0.2645; 0.2344 0.7057 0.2597; 0.6890 0.4177 0.2579; 0.3973 0.4083 0.2386; 0.3509 0.2251 0.2095", "Zr": "0.1523 0.8818 0.7058; 0.1450 0.3930 0.7037; 0.8174 0.1640 0.6124; 0.8224 0.6671 0.6114; 0.4765 0.9482 0.5212; 0.4775 0.4463 0.5211; 0.1377 0.7295 0.4305; 0.1377 0.2300 0.4296; 0.7947 0.0083 0.3395; 0.7970 0.5166 0.3394", "Hf": "0.6141 0.2958 0.6904; 0.6075 0.7828 0.6889; 0.2761 0.0717 0.6015; 0.2724 0.5686 0.5996; 0.9352 0.8555 0.5093; 0.9344 0.3530 0.5092; 0.5935 0.6364 0.4189; 0.5954 0.1378 0.4183; 0.2602 0.9105 0.3280; 0.2540 0.4204 0.3267"}}, "notes_on_the_results": {"doubts": ["Any faces with which it leaves its phase are passed over, so its faces needn't be those that it has at other thicknesses.", "The bare film that its change counts from is only metastable, 0.29 J/m² over one that has left the phase, in r²SCAN+rVV10.", "No barrier towards the lower film was calculated, so this one may only rest on a shoulder on the way there.", "Some of its molecules are on no cation, and can turn at little cost, so its levels and the vacuum's step are those of just one of many nearly tied arrangements."]}, "run_times": ["a crystal's r²SCAN+rVV10 relaxation in VASP, with steps from PET-MAD, 5 runs (12 to 24 atoms): 246 to 776 s each on 16 vCPUs (AMD EPYC, Intel Xeon).", "a search of the faces with the learned potential PET-MAD, 5 runs (60 to 84 atoms): 283 to 2,276 s each on 16 vCPUs (AMD EPYC, Intel Xeon).", "a film's r²SCAN+rVV10 relaxation in VASP, with steps from PET-MAD, 10 runs (60 to 84 atoms): 413 to 2,339 s each on 16 vCPUs (AMD EPYC, Intel Xeon).", "a film's r²SCAN+rVV10 relaxation in VASP, with steps from PET-MAD, 3 runs (84 atoms): 721 to 763 s each on 32 vCPUs (AMD EPYC, Intel Xeon).", "relaxations with the learned potential PET-MAD, 5 runs (60 to 84 atoms): 40 to 135 s each on 8 vCPUs (AMD EPYC, Intel Xeon).", "a film's single points in VASP, in r²SCAN+rVV10, r²SCAN, PBEsol and the LDA, with Bader's charges by critic2 (84 atoms): 1,226 s on 32 vCPUs (AMD EPYC).", "a film's one-shot HSE06 single point in VASP, after one in r²SCAN+rVV10 (84 atoms): 1,553 s on 32 vCPUs (AMD EPYC).", "a crystal's single points in VASP, in r²SCAN+rVV10, r²SCAN, PBEsol and the LDA, with Bader's charges by critic2 (12 atoms): 237 s on 8 vCPUs (AMD EPYC).", "a crystal's one-shot HSE06 single point in VASP, after one in r²SCAN+rVV10, 3 runs (12 atoms): 189 to 350 s each on 8 vCPUs (AMD EPYC).", "a crystal's single points in VASP, in r²SCAN+rVV10, r²SCAN, PBEsol and the LDA, with Bader's charges by critic2, 2 runs (12 atoms): 199 to 322 s each on 16 vCPUs (AMD EPYC, Intel Xeon).", "a film's single points in VASP, in r²SCAN+rVV10, r²SCAN, PBEsol and the LDA, with Bader's charges by critic2 (60 atoms): 1,195 s on 16 vCPUs (Intel Xeon).", "a film's one-shot HSE06 single point in VASP, after one in r²SCAN+rVV10 (60 atoms): 1,715 s on 16 vCPUs (AMD EPYC).", "a molecule's r²SCAN+rVV10 relaxation in VASP, and its single points in the other functionals (3 atoms): 457 s on 16 vCPUs (AMD EPYC)."]}